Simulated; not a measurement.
{"formula": "EuV2O6", "space_group": "C2/m", "property": "relaxed structure and formation energy", "method": {"name": "r²SCAN", "program": "dft", "known_error": "On oxides and halides in our tests, it missed measured formation enthalpies by 0.07 eV per atom and volumes by 1% on average. Its competing phases and elements may have used any of our builds. Put on one zero, their energies agreed within 0.13 meV per atom in nine of ten, but about one magnetic run in fifty ended in another state."}, "notes": ["A learned potential took the relaxation's first steps, and DFT finished it. No distortion of lower symmetry was looked for, except any that an order of spins or orbitals brings, so the crystal may be unstable against one.", "The hull is built from a list of measured and predicted phases of these elements, in the same method. Most of those were relaxed by a learned potential and then loosely by DFT, which in a few left the potential's cell as it was.", "In our tests the cohesive energies of 22 transition metals missed by 0.4 eV per atom on average, and a compound carries its elements' errors in proportion.", "A label such as O1 counts that element's sites, in the structure's order.", "The formation energy is relative to distorted bcc Eu (antiferromagnetic in r²SCAN), bcc V and O₂ molecules.", "r²SCAN can make the volume of a compound of divalent Eu 5% too small. It also binds trivalent Eu too weakly, by about 0.6 eV for each Eu atom beyond its usual error, in our test against measurement.", "r²SCAN can choose the wrong magnetic order in a metal."], "caution": "Some of these results are doubtful; see the notes after them.", "values": {"formation_energy_eV_per_atom": -2.844, "energy_above_hull_meV_per_atom": 23, "cohesive_energy_eV_per_atom": 6.02, "band_gap_eV": 0.0, "states_at_fermi_level_per_eV_per_atom": 0.3, "unenhanced_sommerfeld_coefficient_mJ_per_K2_per_mol_of_atoms": 0.71, "density_g_per_cm3": 4.39, "volume_Å3_per_atom": 14.71, "magnetic_order": "ferromagnetic", "kind_of_order_is_decided_in_this_method": true, "net_moment_μB_per_formula_unit": 7.0, "dimensions_of_bonding": 3, "is_polar": false, "nearest_neighbours_Å": {"V–O": 1.63, "Eu–O": 2.36}, "neighbours": {"Eu": "6 O (4 at 2.36 and 2 at 2.40 Å) [EuO₆ octahedron, angles 76 to 104°; 2 more O at 3.20 Å]", "V": "5 O (2 at 1.63 to 1.72 and 3 at 1.93 to 1.95 Å, the nearest two 110° apart)", "O1": "1 V at 1.63 Å and 1 Eu at 2.40 Å", "O2": "3 V (2 at 1.93 and 1 at 1.95 Å)", "O3": "1 V at 1.72 Å and 2 Eu at 2.36 Å"}, "shortest_distances_of_other_pairs_Å": {"V–V": 3.05, "Eu–V": 3.64, "Eu–Eu": 3.72}, "lowest_mixture_of_other_formulas": [{"formula": "EuVO4", "space_group": "I4_1/amd", "share_of_atoms": 0.667, "formation_energy_eV_per_atom": -2.981, "structure_is_from": "the Materials Project"}, {"formula": "VO2", "space_group": "C2/m", "share_of_atoms": 0.333, "formation_energy_eV_per_atom": -2.638, "structure_is_from": "our own calculations"}], "energy_above_that_mixture_meV_per_atom": 23}, "structure": {"cell": {"a": 10.431, "b": 3.718, "c": 7.048, "beta": 104.35}, "sites": [["Eu", "2a", 0, 0, 0], ["V", "4i", 0.2388, 0, 0.6668], ["O", "4i", 0.0972, 0, 0.7248], ["O", "4i", 0.2361, 0, 0.3898], ["O", "4i", 0.3655, 0, 0.8769]], "relaxed_in": "r²SCAN", "before_relaxation": {"source": "a guess, made by putting other elements into another crystal's structure, and relaxing or resizing it with learned potentials", "space_group": "C2/m", "cell": {"a": 10.603, "b": 3.704, "c": 7.118, "beta": 102.33}, "sites": [["Eu", "2a", 0, 0, 0], ["V", "4i", 0.2443, 0, 0.669], ["O", "4i", 0.1046, 0, 0.735], ["O", "4i", 0.2332, 0, 0.3922], ["O", "4i", 0.3702, 0, 0.8694]]}}, "notes_on_the_results": {"notes": ["The states at the Fermi level are averaged over about 0.1 eV. Its bands overlap so little that this average may be what gives it most of them, so they and the Sommerfeld coefficient are only rough.", "Through its 6 O, Eu shares edges with 2 Eu, and corners with 6 V. Through its 5 O, V shares edges with 2 V, and corners with 3 Eu and 2 V (V–O–V 148°).", "Another structure of this formula, one built by analogy with a form of SrV₂O₆, in space group Pnma, lies 7 meV per atom below the crystal. That structure has a formation energy of −2.851 eV per atom and 11.9 Å³ per atom, and is listed with 36 atoms in its primitive cell. On its own mesh of k-points, that structure's gap is zero in r²SCAN (a full calculation may find another magnetic order, and a gap that differs by about 1 eV).", "The relaxed crystal is itself among the listed phases, one built by analogy with a form of CaV₂O₆.", "Its Eu has a moment of about 6 μB, which marks it as trivalent, or nearly so. The real trivalent ion has no moment in its ground state, since its orbital moment, which is left out here, cancels its spin. r²SCAN also puts its one empty majority-spin 4f level at or just above the Fermi level, which closes any real gap or makes it far too narrow.", "It has no gap, as the valence and conduction bands overlap, by at least 0.04 eV. r²SCAN puts europium's filled 4f states too high, which often closes a gap, and then makes its magnetic order unreliable. In that functional the crystal's electrons nearly fill whole bands, so the real one may well be a semiconductor."]}, "run_times": {"relaxation_and_ground_state": ["The learned potential PET-OMat, first guess at the structure, which DFT may not use (9 atoms): 13 s on 4 vCPUs (AMD EPYC).", "r²SCAN single point, 7 runs (9 atoms, spin-polarised): from 12 s (72 k-points) to 18 s (162 k-points, light settings) on 4 vCPUs, summing to 99 s.", "r²SCAN single point, 17 runs (spin-polarised): from 6 s (18 atoms, 81 k-points, light settings) to 2.5 min (36 atoms, 240 k-points) on 16 vCPUs, summing to 5.9 min.", "r²SCAN relaxation, 2 runs (spin-polarised): 27 s (9 atoms, 288 k-points, 10 steps) and 4.2 min (36 atoms, 80 k-points, 12 steps) on 16 vCPUs.", "r²SCAN single point with band energies, 3 runs (9 atoms, 960 k-points, spin-polarised): from 20 s (bands at 15 k-points) to 33 s (bands at 67 k-points) on 16 vCPUs (AMD EPYC), summing to 77 s.", "Together these used 3.3 vCPU-hours."]}}